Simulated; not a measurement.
{"formula": "Ti4VRh3", "space_group": "I4/mmm", "property": "electric field gradients and quadrupole couplings", "method": {"name": "r²SCAN", "program": "dft", "known_error": "In our tests on 74 crystals, 83 quadrupole couplings of various elements lay typically 10% from the measured ones, and within 25% four times in five, though small ones can be far off."}, "notes": ["The gradients are for atoms at rest. Vzz is the tensor's principal value of largest size. A coupling is the size of eQVzz/h, for the isotope's tabulated quadrupole moment Q (Stone, IAEA, INDC(NDS)-0833, 2021). A site's number counts its element's sites in the structure's order."], "caution": "Some of these results are doubtful; see the notes after them.", "values": {"sites": {"Ti": {"Vzz_1e21_V_per_m2": 0.32, "asymmetry": 0.61, "isotope": "49Ti", "quadrupole_coupling_size_MHz": 1.93, "highest_NQR_line_MHz": 0.398}, "V": {"Vzz_1e21_V_per_m2": 1.17, "asymmetry": 0.0, "Vzz_axis": "along c", "isotope": "51V", "quadrupole_coupling_size_MHz": 1.47, "highest_NQR_line_MHz": 0.314}, "Rh1": {"Vzz_1e21_V_per_m2": 7.66, "asymmetry": 0.0}, "Rh2": {"Vzz_1e21_V_per_m2": -4.14, "asymmetry": 0.0}}}, "structure": {"cell": {"a": 4.355, "c": 12.296}, "sites": [["Ti", "8g", 0, 0.5, 0.1222], ["V", "2a", 0, 0, 0], ["Rh", "2b", 0, 0, 0.5], ["Rh", "4e", 0, 0, 0.2514]], "relaxed_in": "r²SCAN", "starting_structure": "a guess, made by putting other elements into another crystal's structure, and relaxing or resizing it with learned potentials"}, "ground_state": {"method": "r²SCAN", "program": "dft", "energy_above_hull_meV_per_atom": 0, "magnetic_order": "none"}, "notes_on_the_results": {"notes": ["By Löwdin's projections, V's d orbitals hold 4.18 electrons, and dxy + dx²−y² − (dxz + dyz)/2 − dz² is 0.00, with z along the axis of Vzz. These counts move charge from anions to cations, so they compare only between sites with like neighbours, and to about 0.03 electron. A positive imbalance makes Vzz more positive, but uneven p orbitals, which aren't counted, often outweigh it.", "At Ti, Rh1 and Rh2, a coarser mesh of k-points may change the gradient by up to a quarter, or by 0.04 × 10²¹ V/m² where it is small."]}, "run_times": {"this_property": ["r²SCAN single point with electric field gradients (8 atoms, 4,000 k-points): 18 s on 16 vCPUs (AMD EPYC).", "r²SCAN single point with electric field gradients (8 atoms, 1,728 k-points): 27 s on 4 vCPUs (AMD EPYC).", "r²SCAN single point (8 atoms, 784 k-points): 24 s on 4 vCPUs (AMD EPYC).", "Together these used 8.2 vCPU-minutes."]}}